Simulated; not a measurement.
{"formula": "La2PtTe", "space_group": "P6_3/mmc", "property": "Bader charges", "method": {"name": "r²SCAN+rVV10, with Bader's analysis of the density", "program": "our DFT code", "known_error": "In our tests on over 100 crystals, our DFT code's and VASP's mean charges of an element differed by 0.01 e in the median, and by about 0.3 e at most, in perchlorates, where our DFT code's match a calculation with all the electrons."}, "notes": ["A Bader charge is not an oxidation state: in a salt it's usually smaller, and in an alloy it also counts how the atoms share the space.", "Our own script averages the atoms' charges, and gives any maximum of the density on a bond between two like atoms of a non-metal or metalloid to those atoms.", "Electrons between the atoms, as in an electride, count as an atom's unless the density has a maximum there.", "The values leave out spin–orbit coupling."], "caution": "The crystal's structure or ground state is in some doubt; see the notes after the results.", "values": {"mean_charges_e": {"La": 1.56, "Pt": -1.84, "Te": -1.28}, "mean_basin_volumes_Å3": {"La": 23.3, "Pt": 34.7, "Te": 42.3}}, "structure": {"cell": {"a": 4.269, "c": 15.658}, "sites": [["La", "4f", "1/3", "2/3", 0.6063], ["Pt", "2a", 0, 0, 0], ["Te", "2c", "1/3", "2/3", 0.25]], "relaxed_in": "r²SCAN+rVV10", "starting_structure": "a calculated one from the Alexandria database"}, "ground_state": {"method": "r²SCAN+rVV10", "program": "our DFT code", "energy_above_hull_meV_per_atom": 45, "magnetic_order": "none"}, "notes_on_the_results": {"notes": ["The remaining notes are on the crystal's structure and ground state.", "Another structure of this formula, one from Alexandria in space group R-3m, lies 11 meV per atom below the crystal."]}, "run_times": {"this_property": ["Our DFT code, r²SCAN+rVV10 single point with Bader charges (8 atoms, 576 k-points): 43 s on 4 vCPUs (Intel Xeon)."]}}